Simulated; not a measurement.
{"formula": "Ba4SrInAl5", "space_group": "P-6m2", "property": "plasma frequency and Fermi velocity", "method": {"name": "r²SCAN", "program": "The DFT code and BoltzTraP2 26.3.1", "known_error": "In our tests on 28 metals, its plasma frequencies missed the measured ones by 13% in the median and were mostly too high, most of all in the magnets Fe and FeSn, at 1.7 and 2.6 times the measured."}, "notes": ["BoltzTraP2 interpolated the bands from 819 irreducible k-points. The sums over the Fermi surface are at 300 K, without spin–orbit coupling. The plasma frequency is Drude's, unscreened. All electrons are taken to have one mean free path λ, which isn't calculated. Correlations that make electrons heavier are left out."], "structure": {"cell": {"a": 6.08, "c": 11.084}, "sites": [["Ba", "2g", 0, 0, 0.3279], ["Ba", "2h", "1/3", "2/3", 0.1999], ["Sr", "1e", "2/3", "1/3", 0], ["In", "1a", 0, 0, 0], ["Al", "2i", "2/3", "1/3", 0.3244], ["Al", "3k", 0.4873, 0.5127, 0.5]], "relaxed_in": "r²SCAN", "starting_structure": "a calculated one from the Open Quantum Materials Database"}, "values": {"plasma_frequency_eV": 2.36, "rms_fermi_velocity_1e5_m_per_s": 3.01, "resistivity_times_mean_free_path_1e-16_ohm_m2": 29.9, "lowest_plasma_frequency_eV": 2.3, "highest_plasma_frequency_eV": 2.48, "resistivity_times_mean_free_path_along_best_axis_1e-16_ohm_m2": 27.6, "resistivity_times_mean_free_path_along_worst_axis_1e-16_ohm_m2": 31.2}, "ground_state": {"method": "r²SCAN", "program": "dft", "energy_above_hull_meV_per_atom": 0, "magnetic_order": "none"}, "notes_on_the_results": {"notes": ["The plasma frequency is 2.30 eV in the ab plane and 2.48 along c, with a root mean square of 2.36. On their own k-mesh, these sums have 0.76 states per eV and atom at the Fermi level.", "The resistivity times λ is 31.2 × 10⁻¹⁶ Ω m² in the ab plane and 27.6 along c, with a harmonic mean of 29.9."]}, "run_times": {"this_property": ["r²SCAN single point with band energies (11 atoms, 196 k-points, bands at 30 k-points): 29 s on 4 vCPUs (AMD EPYC).", "r²SCAN single point with band energies, 8 runs (11 atoms, 196 k-points): from 17 s (bands at 64 k-points) to 50 s (bands at 819 k-points) on 16 vCPUs (AMD EPYC), summing to 3.9 min.", "BoltzTraP2, band interpolation and Boltzmann transport, 5 runs (11 atoms): from 4 s (6 bands, 30 irreducible k-points) to 17 s (7 bands, 819 irreducible k-points) on 4 vCPUs (AMD EPYC), summing to 39 s.", "Together these used 66 vCPU-minutes."]}}